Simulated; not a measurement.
{"formula": "Pb3Se2Br2", "space_group": "C2/m", "property": "orbital make-up of the electronic states", "method": {"name": "r²SCAN+rVV10, with Löwdin's projections of the states", "program": "our DFT code", "known_error": "In our tests on 61 crystals, our DFT code and VASP agreed within 0.05 eV on a centre and 1 point on a share nine times in ten, but another choice of orbitals often changes a share by 10 to 60% of itself, and typically moves a centre by 0.1 eV, or by 0.3 for an early metal's d and 0.7 for a metal's p."}, "notes": ["Our DFT code projects the states on free atoms' orbitals, made orthogonal by Löwdin's method, and our own script averages over energy, so counts and shares are approximate.", "A shell's centre is the mean energy of the middle 80% of its filled states, over all its element's atoms, and its marks are the means around their 10% and 90% points. Its count includes its share of the bonds, so a formally empty shell has one too.", "Energies are from the valence-band top, and states are counted down to −17 eV. A shell may have gaps between its marks, so its centre is a mean and needn't be a level. Weight in a distant band can pull a mark far out, and the centre too.", "The shares of the highest filled and the lowest empty state are means over any states that are degenerate with them. Those within 0.3 eV can differ, since a flatter band nearby can outweigh that state.", "The rest of the states lies in shells that aren't named, such as most elements' outer s, or in no orbital, as between the atoms.", "These states are calculated without spin–orbit coupling, which would split Br 4p, Pb 6p and Se 4p.", "The remaining notes are on the crystal's structure and ground state.", "Without spin–orbit coupling, the gap in r²SCAN+rVV10 of a compound of Pb, Bi or Po can be far wider than the real one, as it is in PbTe and Bi₂Te₃.", "With spin–orbit coupling a gap in r²SCAN+rVV10 is usually too narrow, so it needn't be nearer the real one than the gap without."], "structure": {"cell": {"a": 14.288, "b": 4.33, "c": 7.548, "beta": 98.07}, "sites": [["Pb", "2a", 0, 0, 0], ["Pb", "4i", 0.2492, 0, 0.7625], ["Se", "4i", 0.3685, 0, 0.1073], ["Br", "4i", 0.1146, 0, 0.3702]], "relaxed_in": "r²SCAN+rVV10", "starting_structure": "a calculated one from the Alexandria database"}, "values": {"filled_shells": {"Pb 6s": {"electrons_per_atom": 2.0, "centre_eV": -7.21, "lower_mark_eV": -9.0, "upper_mark_eV": -1.4}, "Pb 6p": {"electrons_per_atom": 1.5, "centre_eV": null, "lower_mark_eV": null, "upper_mark_eV": -1.3}, "Se 4p": {"electrons_per_atom": 4.6, "centre_eV": -1.93, "lower_mark_eV": -5.1, "upper_mark_eV": -0.6}, "Br 4p": {"electrons_per_atom": 5.4, "centre_eV": -2.66, "lower_mark_eV": -4.0, "upper_mark_eV": -1.4}}, "shares_within_0.3_eV_of_the_valence_band_top_percent": {"Se 4p": 61, "Pb 6s": 19, "Br 4p": 10, "Pb 6p": 9, "the rest": 2}, "shares_within_0.3_eV_of_the_conduction_band_bottom_percent": {"Pb 6p": 75, "Se 4p": 4, "Br 4p": 2, "the rest": 18}, "shares_of_the_highest_filled_state_percent": {"Se 4p": 65, "Pb 6s": 20, "Pb 6p": 7, "Br 4p": 6, "the rest": 2}, "shares_of_the_lowest_empty_state_percent": {"Pb 6p": 78, "Br 4p": 1, "Se 4p": 1, "the rest": 19}}, "ground_state": {"method": "r²SCAN+rVV10", "program": "our DFT code", "energy_above_hull_meV_per_atom": 42, "magnetic_order": "none"}, "notes_on_the_results": {"notes": ["Part of Pb 6p lies far down, among the s bands, which pull its lower mark down to −12.7 eV, and can pull its centre too, which comes out at −3.80 eV, so neither is given as a value."]}, "run_times": {"this_property": ["Our DFT code, r²SCAN+rVV10 single point with density of states (7 atoms, 144 k-points, 1,568-point k-mesh for the density of states): 20 s on 16 vCPUs (AMD EPYC)."]}}